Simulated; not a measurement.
{"formula": "TaW2", "space_group": "Cmcm", "property": "electric field gradients and quadrupole couplings", "method": {"name": "r²SCAN", "program": "dft", "known_error": "In our tests on 74 crystals, 83 quadrupole couplings of various elements lay typically 10% from the measured ones, and within 25% four times in five, though small ones can be far off."}, "notes": ["The gradients are for atoms at rest. Vzz is the tensor's principal value of largest size. A coupling is the size of eQVzz/h, for the isotope's tabulated quadrupole moment Q (Stone, IAEA, INDC(NDS)-0833, 2021). A site's number counts its element's sites in the structure's order.", "Spin–orbit coupling is left out, which can move the gradients at and beside Ta and W. In our tests it moved some heavy elements' by next to nothing, and Bi's in Bi₂Se₃ by over half.", "We haven't compared a gradient at W1 and W2 with measurement, so the known error doesn't cover it."], "caution": "Some of these results are doubtful; see the notes after them.", "values": {"sites": {"Ta": {"Vzz_1e21_V_per_m2": -1.42, "asymmetry": 0.95, "Vzz_axis": "along c", "isotope": "181Ta", "quadrupole_coupling_size_MHz": 109, "highest_NQR_line_MHz": 21.0}, "W1": {"Vzz_1e21_V_per_m2": 4.53, "asymmetry": 0.21}, "W2": {"Vzz_1e21_V_per_m2": -3.0, "asymmetry": 0.57}}}, "structure": {"cell": {"a": 3.203, "b": 13.646, "c": 4.526}, "sites": [["Ta", "4c", 0, 0.0829, 0.25], ["W", "4c", 0, 0.4134, 0.25], ["W", "4c", 0, 0.753, 0.25]], "relaxed_in": "r²SCAN", "starting_structure": "a calculated one from the Alexandria database"}, "ground_state": {"method": "r²SCAN", "program": "dft", "energy_above_hull_meV_per_atom": 6, "magnetic_order": "none"}, "notes_on_the_results": {"notes": ["At Ta, a coarser mesh of k-points changes the gradient by 22%.", "By Löwdin's projections, Ta's d orbitals hold 4.08 electrons, and dxy + dx²−y² − (dxz + dyz)/2 − dz² is −0.04, with z along the axis of Vzz. These counts move charge from anions to cations, so they compare only between sites with like neighbours, and to about 0.03 electron. A positive imbalance makes Vzz more positive, but uneven p orbitals, which aren't counted, often outweigh it.", "At W1 and W2, a coarser mesh of k-points may change the gradient by up to a quarter, or by 0.04 × 10²¹ V/m² where it is small.", "Where the asymmetry is near 1, Vzz's sign and axis say little.", "The remaining notes are on the crystal's structure and ground state.", "The crystal lies 6 meV per atom above another structure of this formula, one from OQMD in space group I4/mmm."]}, "run_times": {"this_property": ["r²SCAN single point with electric field gradients (6 atoms, 4,160 k-points): 17 s on 16 vCPUs (Intel Xeon).", "r²SCAN single point with electric field gradients (6 atoms, 1,920 k-points): 43 s on 4 vCPUs (Intel Xeon).", "r²SCAN single point (6 atoms, 900 k-points): 17 s on 4 vCPUs (AMD EPYC).", "Together these used 8.5 vCPU-minutes."]}}